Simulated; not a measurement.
{"formula": "SrMg2BiSb", "space_group": "P3m1", "property": "phonon spectrum", "method": {"name": "harmonic phonons by finite displacements in r²SCAN+rVV10", "program": "The DFT code for the forces and phonopy 4.13 for the interpolation, with our own scripts for the force constants and sums", "known_error": "In our tests of r²SCAN on insulators without moments, the highest optical frequency at Γ, without any longitudinal shift, was typically 1.3% from the measured one (91 crystals) and the entropy at 298 K 1.2% (62), with nine in ten within about 6 and 4%, but one soft polar mode was 30% too low."}, "notes": ["The force constants are from frozen waves at 4 distinct wavevectors, on a superlattice that is at least 9 Å across.", "The LO–TO splitting is from Born charges and ε∞ found by perturbation theory with r²SCAN.", "The optical frequencies at Γ are without the shift of the longitudinal modes.", "On a superlattice under 10 Å across the displacements may be off by 5% or more, since it has few of the long waves on which they rest.", "The sums over the modes are given whether or not the crystal survives to each temperature, and leave out anharmonicity and thermal expansion.", "An instability between the calculated wavevectors could be missed, as could a weak one to a uniform strain.", "The Debye temperature is that of a Debye spectrum with the same mean frequency, and can lie far from the usual one, which rests on the sound waves.", "The dispersion's lines are in the reciprocal axes of the conventional cell, and run from Γ up to the wave that doubles the primitive cell. A point with * is interpolated, which is least sure for the lowest branches, and can make a real mode imaginary. At ζ = 0 the longitudinal modes have their shift for that direction. On a superlattice under 10 Å across, a low mode with * can be off by half or more, as one was in our test of HfVGe.", "The vibrations are calculated without spin–orbit coupling, which can shift them with such heavy atoms.", "The remaining notes are on the crystal's structure and ground state.", "Without spin–orbit coupling, the gap in r²SCAN+rVV10 of a compound of Pb, Bi or Po can be far wider than the real one, as it is in PbTe and Bi₂Te₃.", "With spin–orbit coupling a gap in r²SCAN+rVV10 is usually too narrow, so it needn't be nearer the real one than the gap without."], "values": {"has_imaginary_modes": false, "highest_frequency_cm-1": 274, "optical_frequencies_at_gamma_cm-1": [67, 67, 103, 103, 104, 123, 210, 210, 214, 228, 228, 242], "highest_longitudinal_frequency_at_gamma_cm-1": 257, "frequencies_at_zone_boundary_cm-1": {"A": [41, 41, 52, 52, 62, 88, 105, 105, 142, 210, 210, 218, 228, 228, 256], "L": [45, 50, 74, 82, 91, 100, 104, 119, 126, 189, 198, 199, 223, 247, 274], "M": [52, 66, 71, 72, 86, 105, 105, 120, 126, 188, 199, 200, 224, 247, 262]}, "dispersion_cm-1": {"(ζ, 0, 0)": {"ζ = 0": [0, 0, 0, 67, 67, 103, 104, 110, 123, 210, 214, 227, 228, 240, 242], "ζ = 1/8*": [21, 24, 40, 68, 72, 99, 102, 114, 122, 208, 209, 223, 227, 241, 247], "ζ = 1/4*": [39, 46, 66, 71, 85, 93, 101, 117, 122, 197, 205, 213, 226, 244, 255], "ζ = 3/8*": [49, 61, 71, 71, 88, 102, 103, 117, 125, 190, 201, 204, 225, 246, 260], "ζ = 1/2": [52, 66, 71, 72, 86, 105, 105, 120, 126, 188, 199, 200, 224, 247, 262]}, "(ζ, ζ, 0)": {"ζ = 0": [0, 0, 0, 67, 67, 103, 104, 110, 123, 210, 214, 227, 228, 240, 242], "ζ = 1/6*": [42, 55, 67, 75, 87, 92, 104, 115, 122, 194, 202, 212, 226, 248, 252], "ζ = 1/4*": [55, 63, 68, 88, 92, 100, 109, 113, 121, 186, 191, 213, 230, 248, 252], "ζ = 1/3*": [62, 62, 65, 95, 98, 104, 108, 114, 117, 184, 186, 216, 237, 244, 248], "ζ = 1/2": [52, 66, 71, 72, 86, 105, 105, 120, 126, 188, 199, 200, 224, 247, 262]}, "(0, 0, ζ)": {"ζ = 0": [0, 0, 0, 67, 67, 103, 103, 105, 148, 210, 210, 214, 228, 228, 257], "ζ = 1/8*": [13, 13, 20, 66, 66, 103, 103, 103, 147, 210, 210, 215, 228, 228, 257], "ζ = 1/4*": [25, 25, 38, 62, 62, 99, 104, 104, 145, 210, 210, 216, 228, 228, 256], "ζ = 3/8*": [35, 35, 54, 56, 56, 93, 104, 104, 143, 211, 211, 218, 228, 228, 256], "ζ = 1/2": [41, 41, 52, 52, 62, 88, 105, 105, 142, 210, 210, 218, 228, 228, 256]}}, "density_of_states": {"bin_width_cm-1": 20, "percent_of_modes": [0, 2, 10, 13, 13, 16, 6, 0, 0, 10, 10, 8, 10, 3]}, "mean_frequency_cm-1": 140, "mean_frequency_by_element_cm-1": {"Sr": 101, "Mg": 210, "Bi": 76, "Sb": 104}, "debye_temperature_of_the_mean_frequency_K": 269, "widest_gap_cm-1": 33, "branch_groups": [{"branches": 9, "range_cm-1": [0, 148], "kinetic_energy_percent": {"Sr": 33, "Bi": 32, "Sb": 30}}, {"branches": 6, "range_cm-1": [181, 274], "kinetic_energy_percent": {"Mg": 92}}], "zero_point_energy_meV_per_atom": 26.1, "vibrational_free_energy_meV_per_atom": {"50 K": 25, "100 K": 19, "200 K": -5, "298 K": -40, "600 K": -191, "1000 K": -452}, "vibrational_entropy_J_per_K_mol_atoms": {"50 K": 5.9, "100 K": 15.5, "200 K": 29.7, "298 K": 39.0, "600 K": 56.0, "1000 K": 68.6}, "isochoric_heat_capacity_J_per_K_mol_atoms": {"50 K": 10.0, "100 K": 17.7, "200 K": 22.6, "298 K": 23.8, "600 K": 24.7, "1000 K": 24.8}, "isochoric_specific_heat_at_298_K_J_per_g_K": 0.255, "mean_on_site_force_constant_N_per_m": {"Sr": 57, "Mg": 67, "Bi": 90, "Sb": 91}, "rms_displacement_along_one_axis_at_298_K_Å": {"Sr": 0.109, "Mg": 0.113, "Bi": 0.101, "Sb": 0.098}, "rms_displacement_along_one_axis_at_0_K_Å": {"Sr": 0.046, "Mg": 0.061, "Bi": 0.036, "Sb": 0.04}, "rms_displacement_by_axis_at_298_K_Å": {"Sr": {"c": 0.106, "perpendicular to c": 0.11}, "Mg": {"c": 0.112, "perpendicular to c": 0.113}, "Bi": {"c": 0.099, "perpendicular to c": 0.102}, "Sb": {"c": 0.098, "perpendicular to c": 0.098}}}, "structure": {"cell": {"a": 4.753, "c": 7.875}, "sites": [["Sr", "1a", 0, 0, 0], ["Mg", "1b", "1/3", "2/3", 0.3668], ["Mg", "1c", "2/3", "1/3", 0.6203], ["Bi", "1b", "1/3", "2/3", 0.743], ["Sb", "1c", "2/3", "1/3", 0.2532]], "relaxed_in": "r²SCAN+rVV10", "starting_structure": "a calculated one from the Open Quantum Materials Database"}, "ground_state": {"method": "r²SCAN+rVV10", "program": "dft", "energy_above_hull_meV_per_atom": 2, "magnetic_order": "none"}, "notes_on_the_results": {"notes": ["The zone's boundary is listed only where a wave doubles the cell. The softest mode there has 74% of its kinetic energy on Bi and 17% on Sr, and moves the atoms mostly perpendicular to c. Bi moves furthest."]}, "run_times": {"this_property": ["r²SCAN+rVV10 single point, 11 runs (5 atoms, 192 k-points): 13 to 24 s each on 4 vCPUs (AMD EPYC), summing to 3.9 min.", "r²SCAN+rVV10 single point, 25 runs (10 atoms, 96 k-points): 8 to 14 s each on 16 vCPUs (AMD EPYC), summing to 4.7 min.", "r²SCAN DFPT permittivity and Born charges with their ground state (5 atoms, 144 k-points, 847-point k-mesh for the density and further k-points of its own for the field's response): 1.7 min on 4 vCPUs (AMD EPYC).", "phonopy, phonon spectrum and thermal properties from given force constants (5 atoms): 2 s on 4 vCPUs (AMD EPYC).", "phonopy, phonon density of states from given force constants (5 atoms): 2 s on 4 vCPUs (AMD EPYC).", "phonopy, phonon dispersion from given force constants (5 atoms): 2 s on 4 vCPUs (AMD EPYC).", "Together these used 98 vCPU-minutes."]}}